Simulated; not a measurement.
{"formula": "Rb3Ti3O(PO4)3(P2O7)", "space_group": "Pca2_1", "property": "an insulator's quasiparticle gap, with spin–orbit coupling", "method": {"name": "G₀W₀ with spin–orbit coupling, starting from the crystal as relaxed in r²SCAN", "program": "dft", "run_in": "G₀W₀ with spin–orbit coupling", "as_run": ["G₀W₀ from r²SCAN, by the DFT code, on the structure that r²SCAN relaxed in the DFT code, with the screening's full dependence on frequency and without phonons. Each band edge is then moved as spin–orbit coupling moves it in r²SCAN."], "by_quantity": ["band gap, least direct gap: G₀W₀ from r²SCAN, plus r²SCAN's shift by spin–orbit coupling"], "in_general": "One step of many-body perturbation theory corrects the band edges, usually r²SCAN's. With elements beyond Ni, each then moves as spin–orbit coupling moves it in r²SCAN. Excitons and phonons are left out. On 23 heavy-atom crystals it missed measured gaps by 0.2 eV on average and 0.9 at worst, mostly too wide. Beyond those, CsF's was 0.8 too narrow. Those tests extrapolated the basis, where this calculation takes the DFT code's correction for it, and their errors needn't hold where compact d or f levels form a band edge. The DFT code calculates the quasiparticle levels, and r²SCAN's with and without the coupling. Our own scripts extrapolate the first in k-points, apply the DFT code's correction for the incomplete basis, interpolate them onto the crystal's denser bands, and add the coupling's effect.", "caveats": ["No parameter was fitted to measurement, but r²SCAN is G₀W₀'s usual start here because it came nearest to measured gaps in tests, which may have included this crystal."]}, "notes": ["G₀W₀ from r²SCAN, by the DFT code, on the structure that r²SCAN relaxed in the DFT code, with the screening's full dependence on frequency and without phonons. Each band edge is then moved as spin–orbit coupling moves it in r²SCAN."], "caution": "Some of these results are doubtful; see the notes after them.", "structure": {"cell": {"a": 18.358, "b": 6.316, "c": 14.847}, "sites": [["Rb", "4a", 0.1486, 0.1321, 0], ["Rb", "4a", 0.1534, 0.1291, 0.5536], ["Rb", "4a", 0.176, 0.1513, 0.2785], ["Ti", "4a", 0.0444, 0.7439, 0.1528], ["Ti", "4a", 0.0514, 0.7441, 0.3897], ["Ti", "4a", 0.1476, 0.7524, 0.7811], ["P", "4a", 0.0025, 0.2457, 0.4204], ["P", "4a", 0.0101, 0.755, 0.6236], ["P", "4a", 0.1024, 0.2547, 0.7775], ["P", "4a", 0.2225, 0.641, 0.1284], ["P", "4a", 0.2269, 0.6437, 0.4373], ["O", "4a", 0.0164, 0.7587, 0.0198], ["O", "4a", 0.0285, 0.759, 0.5236], ["O", "4a", 0.0358, 0.4407, 0.1469], ["O", "4a", 0.0393, 0.0562, 0.1481], ["O", "4a", 0.0487, 0.4408, 0.3974], ["O", "4a", 0.0509, 0.0558, 0.3958], ["O", "4a", 0.0537, 0.2527, 0.8612], ["O", "4a", 0.0593, 0.2512, 0.6895], ["O", "4a", 0.067, 0.7594, 0.8627], ["O", "4a", 0.0705, 0.7481, 0.2696], ["O", "4a", 0.0818, 0.762, 0.6781], ["O", "4a", 0.1477, 0.7469, 0.117], ["O", "4a", 0.1509, 0.4527, 0.7795], ["O", "4a", 0.1546, 0.0645, 0.7805], ["O", "4a", 0.1556, 0.755, 0.4124], ["O", "4a", 0.2112, 0.7593, 0.8881], ["O", "4a", 0.2219, 0.4058, 0.1316], ["O", "4a", 0.2277, 0.4089, 0.4316], ["O", "4a", 0.2341, 0.7237, 0.5405], ["O", "4a", 0.2358, 0.7554, 0.7039]], "relaxed_in": "r²SCAN", "starting_structure": "a measured one from the Crystallography Open Database"}, "values": {"band_gap_by_G₀W₀_plus_r²SCAN's_shift_by_spin–orbit_coupling_in_eV": 5.0, "least_direct_gap_by_G₀W₀_plus_r²SCAN's_shift_by_spin–orbit_coupling_in_eV": 5.04, "excess_of_the_least_direct_gap_over_the_band_gap_by_G₀W₀_plus_r²SCAN's_shift_by_spin–orbit_coupling_in_eV": 0.05}, "notes_on_the_results": {"notes": ["Band gap in G₀W₀, with spin–orbit coupling: 5.00 eV, indirect, from Γ to a point near k = (0, 0.33, 0.17). The least direct gap is 5.04 eV, at Γ. Other k-points, in another valley or along a flat band, lie so near an edge in energy that whether the gap is direct is too close to tell. Taken at face value, the conduction band is 0.05 eV higher at Γ than at a point near k = (0, 0.33, 0.17). Here k is in the reciprocal axes of the conventional cell. Without the coupling the band gap is 5.00 eV. The steps and the error that follow are of that gap.", "In r²SCAN, G₀W₀'s two edge states lie 3.07 eV apart. With bare exact exchange in place of r²SCAN's exchange and correlation they would lie 16.4 eV apart, so screening takes back 11.4 eV. The quasiparticles' weights Z are 0.75 at the top and 0.72 at the bottom.", "Convergence: 3 k-points, with the screening and the empty bands cut off at 100 eV, give an unconverged 5.12 eV between the final edge states. Extrapolating the mesh, from 2 and 3 points, changes that by −0.01 eV. The DFT code's own correction for the incomplete basis, taken from two further runs on that finer mesh, one without it and one with it and with the program's own choice of bands and screening cutoff, changes those states' separation by −0.11 eV. The numerical error is about ±0.25 eV, mostly from the basis. That error's share from the basis isn't measured for this crystal, but is taken as 40% of the correction, and at least 0.25 eV.", "The compact d levels of Ti converge very slowly with the basis in GW, so where they form a band edge, the gap rests on the DFT code's correction for that basis, and may be off by a few tenths of an eV. But its accuracy isn't established for Ti, where the error may be larger."], "on_the_method": {"caveats": ["The compact d levels of Ti converge very slowly with the basis in GW, so where they form a band edge, the gap rests on the DFT code's correction for that basis, and may be off by a few tenths of an eV. But its accuracy isn't established for Ti, where the error may be larger.", "The numerical error is about ±0.25 eV, mostly from the basis. That error's share from the basis isn't measured for this crystal, but is taken as 40% of the correction, and at least 0.25 eV."], "uncertainty_of_the_calculation": {"band gap": "0.25 eV"}}}, "run_times": {"this_calculation": ["G₀W₀@r²SCAN quasiparticle energies with their ground state, 2 runs (124 atoms, 4,325 bands, 100 eV screening cutoff): 4.0 min (2 k-points) and 9.1 min (3 k-points) on 60 vCPUs (AMD EPYC).", "G₀W₀@r²SCAN quasiparticle energies without the basis correction, with their ground state (124 atoms, 3 k-points, 4,325 bands, 100 eV screening cutoff): 15 min on 60 vCPUs (Intel Xeon).", "G₀W₀@r²SCAN quasiparticle energies with the basis correction, with their ground state (124 atoms, 3 k-points, 2,589 bands, 100 eV screening cutoff): 3.2 min on 60 vCPUs (Intel Xeon).", "r²SCAN single point with band energies, 2 runs (124 atoms, 6 k-points, bands at 1 k-point): 36 to 37 s each on 16 vCPUs (AMD EPYC).", "r²SCAN+SOC single point with band energies (124 atoms, 6 k-points, with a search for the band edges over many further k-points): 8.8 min on 16 vCPUs (AMD EPYC).", "Together these used 34 vCPU-hours."]}}